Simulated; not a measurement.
{"formula": "BaPt2GaGe", "space_group": "P4/nmm", "property": "plasma frequency and Fermi velocity", "method": {"name": "r²SCAN", "program": "The DFT code and BoltzTraP2 26.3.1", "known_error": "In our tests on 28 metals, its plasma frequencies missed the measured ones by 13% in the median and were mostly too high, most of all in the magnets Fe and FeSn, at 1.7 and 2.6 times the measured."}, "notes": ["BoltzTraP2 interpolated the bands from 252 irreducible k-points. The sums over the Fermi surface are at 300 K, without spin–orbit coupling. The plasma frequency is Drude's, unscreened. All electrons are taken to have one mean free path λ, which isn't calculated. Correlations that make electrons heavier are left out."], "values": {"plasma_frequency_eV": 4.3, "rms_fermi_velocity_1e5_m_per_s": 4.91, "resistivity_times_mean_free_path_1e-16_ohm_m2": 13.6, "lowest_plasma_frequency_eV": 2.91, "highest_plasma_frequency_eV": 4.85, "resistivity_times_mean_free_path_along_best_axis_1e-16_ohm_m2": 10.7, "resistivity_times_mean_free_path_along_worst_axis_1e-16_ohm_m2": 30.0}, "structure": {"origin_choice": 2, "cell": {"a": 4.479, "c": 10.49}, "sites": [["Ba", "2c", 0.25, 0.25, 0.2506], ["Pt", "2a", 0.75, 0.25, 0], ["Pt", "2c", 0.25, 0.25, 0.6253], ["Ga", "2b", 0.75, 0.25, 0.5], ["Ge", "2c", 0.25, 0.25, 0.8827]], "relaxed_in": "r²SCAN", "starting_structure": "a calculated one from the Open Quantum Materials Database"}, "ground_state": {"method": "r²SCAN", "program": "dft", "energy_above_hull_meV_per_atom": 61, "magnetic_order": "none"}, "notes_on_the_results": {"notes": ["The plasma frequency is 4.85 eV in the ab plane and 2.91 along c, with a root mean square of 4.30. On their own k-mesh, these sums have 0.62 states per eV and atom at the Fermi level.", "The resistivity times λ is 10.7 × 10⁻¹⁶ Ω m² in the ab plane and 30.0 along c, with a harmonic mean of 13.6."]}, "run_times": {"this_property": ["r²SCAN single point with band energies (10 atoms, 216 k-points, bands at 50 k-points): 26 s on 4 vCPUs (AMD EPYC).", "r²SCAN single point with band energies, 4 runs (10 atoms, 216 k-points): from 16 s (bands at 105 k-points) to 27 s (bands at 320 k-points) on 16 vCPUs (AMD EPYC), summing to 84 s.", "BoltzTraP2, band interpolation and Boltzmann transport, 3 runs (10 atoms, 8 bands): from 5 s (50 irreducible k-points) to 6 s (252 irreducible k-points) on 4 vCPUs (AMD EPYC), summing to 17 s.", "Together these used 25 vCPU-minutes."]}}